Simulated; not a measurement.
{"material": "amorphous SiO₂/largely crystalline HfO₂ with an oxide layer of 50% Mg and 50% Sm", "family": "dipole layers between amorphous silica and largely crystalline hafnia", "design": {"dopant": "Mg", "codopant": "Sm", "share": 50}, "added_cations_1e14_per_cm2": {"Mg": 3.63, "Sm": 3.63}, "method": "Learned potentials made this structure. NEP89 quenched the two films, and PET-MAD relaxed them, and then, with every mass set to 25 u, melted the middle of the stack at 5000 K, held it at 3200 K for 4.5 ps, cooled it to 1400 K in 9 ps and then to 100 K, and relaxed it. r²SCAN in our DFT code at 500 eV (PAW, Γ point, dipole correction) then relaxed it for up to 12 steps, towards 0.12 eV/Å. Atoms tagged 0 stayed where the potentials put them, and those tagged 2 moved as one body. The undoped stacks' and crystalline oxides' values were calculated beforehand in our DFT code, with the same PAW files. A threshold shift is the vacuum step of a blank, which is the same stack with a layer of HfO₂, less this stack's. The learned potential is poor for open 4f shells, so it melted Y in place of Sm, and only the DFT relaxation tells the two apart. There Sm is trivalent, with its 4f electrons held in the core, so their levels are left out of the gap.", "check_against_measurements": "This method missed its check: for six elements, differences between mean shifts were 0.32 V off, where 0.25 was allowed and predicting no change gives 0.44. That supports a large change's direction, and not its size. The other quantities are unchecked. No measured shift was compared for Sm.", "limits": "There is no silicon channel, gate metal or fixed charge, and the layer was put at the interface by hand. The potentials have no explicit long-range electrostatics. PET-MAD's energies favour large dipoles more than r²SCAN's do, so it probably exaggerates differences between layers. The slab's free faces can set its gap. The melt's height is fixed by an assumed volume for each oxide, which the added thickness mostly repeats.", "note": "This is one small glass. Its step scatters from glass to glass by 0.6 to 1.2 V, depending on the layer, so only the mean of many is a prediction. A state's shares are as our DFT code divides it among the atoms, and another division would give other shares.", "caution": "Some of these results are doubtful; see the notes after them.", "zero_of_the_shifts": "The blank only adds HfO₂ to HfO₂, which should shift nothing, yet its vacuum step lies 0.26 ± 0.05 V from that of the stack with no layer, for an unknown cause. So the zero of these shifts is unsure by about that much, and those from the blank were mostly more negative than the measured ones.", "threshold_shift_of_all_cells_V": {"mean": -0.436, "standard_error": 0.072, "cells": 128, "mean_from_the_stack_with_no_layer": -0.172}, "r2SCAN": {"vacuum_step_hafnia_less_silica_eV": -1.442, "slab_gap_eV": 3.854, "highest_filled_state_shares": {"Si": 0.0, "O": 0.95, "Hf": 0.04, "Mg": 0.01, "Sm": 0.0}, "lowest_empty_state_shares": {"Si": 0.0, "O": 0.5, "Hf": 0.46, "Mg": 0.03, "Sm": 0.0}, "threshold_shift_V": 0.82, "largest_force_left_eV_per_angstrom": 0.109, "dopants": {"Mg": {"effective_coordination_number": 4.33, "oxygen_bond_angstrom": 2.032, "share_of_its_oxygens_on_Si": 0.59, "share_of_its_oxygens_on_Hf": 0.53}, "Sm": {"effective_coordination_number": 5.34, "oxygen_bond_angstrom": 2.322, "share_of_its_oxygens_on_Si": 0.68, "share_of_its_oxygens_on_Hf": 0.45}}, "Si_O_Si_bridges": 37, "oxygens_on_one_Si": 22, "O_O_bonds": 0}, "structure_from_the_learned_potentials": {"cell_angstrom": [10.5, 10.5, 29.0], "elements": "Si O O Si Si O O O O Si O O O Si O Si O Si O O O O Si O Si Si Si Si O O Si O O O Si Si Si Si O O O O Si O O O Si O O O O O O O O Si O O O O O O O O O Si O Si O Si O Si O O O Hf O O Hf O Hf Hf Hf O O Hf Hf O Hf O O O Hf O Hf O O O O O Hf Hf O O Hf O Hf O O O O O O Hf Hf O O Hf O O O O O Hf O Hf O O O Hf O Hf O O O Hf Hf O O Hf O O O O O O O O Mg O Mg Sm Sm O O O Sm Mg Mg O O Sm", "tags": "011110101110101011011100011100110011010010000101001111111101111000100001212211212121211222211211112122212211112111122122121122222212211212112121111111111111111111", "positions_angstrom": [[6.169, 8.598, 8.599], [9.542, 0.166, 12.433], [9.595, 3.137, 9.87], [8.838, 10.066, 11.068], [7.386, 5.89, 14.463], [3.147, 6.063, 6.84], [1.771, 4.963, 11.026], [7.966, 6.501, 6.096], [3.16, 4.786, 13.252], [6.481, 8.159, 11.327], [3.167, 3.883, 17.763], [3.481, 0.656, 8.259], [8.97, 6.241, 14.277], [1.668, 5.991, 7.53], [5.487, 8.234, 10.047], [1.436, 3.488, 6.23], [0.591, 8.661, 13.438], [10.169, 9.938, 13.786], [7.749, 8.847, 8.79], [1.585, 6.436, 16.225], [5.104, 1.177, 10.262], [1.804, 7.683, 11.313], [9.06, 3.06, 6.576], [9.16, 4.525, 7.221], [2.323, 1.757, 8.447], [9.986, 5.025, 14.001], [1.774, 4.405, 12.537], [1.221, 6.411, 10.492], [2.502, 4.258, 5.217], [5.231, 5.897, 5.44], [8.74, 7.732, 9.633], [9.285, 4.057, 12.884], [0.892, 1.212, 8.968], [1.892, 6.64, 9.009], [4.699, 7.764, 14.023], [0.736, 7.658, 16.947], [6.396, 6.218, 6.583], [2.001, 8.666, 12.572], [6.425, 4.864, 7.521], [9.197, 1.808, 7.61], [6.822, 5.265, 13.114], [5.918, 7.503, 7.439], [6.14, 3.351, 6.944], [2.119, 2.193, 6.894], [5.834, 2.175, 8.013], [3.052, 2.702, 9.636], [3.899, 4.96, 5.867], [0.42, 0.733, 14.462], [10.445, 3.09, 5.636], [4.702, 3.563, 6.194], [2.456, 10.166, 12.434], [0.885, 5.588, 13.39], [10.103, 6.264, 10.62], [9.011, 9.52, 14.805], [4.56, 6.362, 14.847], [4.298, 2.518, 10.756], [5.333, 3.744, 11.001], [8.913, 0.702, 9.957], [7.493, 2.953, 6.061], [3.1, 7.856, 13.529], [7.632, 7.036, 10.753], [9.656, 8.786, 10.475], [0.928, 7.671, 18.569], [9.209, 6.753, 8.427], [0.376, 6.528, 6.609], [5.028, 0.92, 8.678], [7.36, 9.524, 11.538], [9.854, 1.72, 9.092], [5.696, 10.062, 8.178], [9.309, 6.097, 6.979], [1.32, 4.409, 7.59], [4.422, 9.795, 16.432], [7.37, 10.11, 21.965], [3.448, 0.477, 15.846], [2.116, 2.374, 23.73], [5.62, 3.746, 22.255], [8.327, 8.887, 19.878], [0.988, 9.279, 16.714], [3.872, 6.33, 23.358], [6.296, 0.972, 19.7], [2.119, 3.744, 22.257], [4.013, 2.296, 16.799], [9.119, 8.996, 22.258], [8.397, 9.942, 17.358], [5.622, 5.184, 23.781], [7.194, 2.694, 19.439], [0.482, 6.26, 19.861], [7.368, 7.584, 21.774], [0.372, 6.331, 23.358], [0.367, 7.583, 21.773], [9.119, 7.626, 23.731], [5.595, 8.831, 20.027], [1.945, 10.064, 18.459], [5.621, 10.434, 23.78], [1.345, 4.192, 16.724], [2.485, 9.085, 20.09], [8.996, 6.089, 19.875], [7.085, 4.926, 15.778], [2.116, 7.624, 23.733], [0.566, 2.503, 17.407], [2.119, 8.995, 22.259], [7.371, 6.331, 23.357], [3.864, 7.583, 21.774], [8.503, 2.018, 15.042], [0.37, 1.082, 23.355], [0.369, 10.109, 21.967], [6.929, 9.845, 18.744], [5.355, 2.628, 15.136], [3.679, 8.92, 17.624], [8.191, 2.206, 17.742], [0.366, 2.333, 21.771], [5.492, 6.183, 20.035], [9.092, 3.272, 20.107], [7.102, 2.928, 16.11], [7.333, 7.076, 19.789], [9.119, 10.434, 23.781], [3.863, 2.333, 21.772], [8.206, 8.335, 16.204], [0.371, 4.86, 21.968], [2.12, 10.433, 23.782], [2.203, 3.474, 20.191], [5.617, 2.376, 23.727], [4.188, 6.272, 17.994], [3.898, 4.774, 19.423], [2.122, 5.183, 23.783], [3.87, 1.082, 23.356], [9.117, 2.376, 23.727], [3.87, 4.859, 21.968], [5.617, 7.625, 23.729], [9.12, 3.747, 22.255], [6.86, 7.729, 17.796], [7.37, 1.082, 23.354], [3.869, 10.109, 21.968], [3.842, 2.239, 12.304], [5.785, 2.999, 17.727], [5.619, 8.997, 22.257], [0.446, 2.694, 19.473], [7.365, 2.335, 21.771], [5.422, 3.503, 20.16], [3.971, 7.683, 19.479], [9.121, 5.184, 23.781], [0.557, 4.741, 18.576], [7.37, 4.862, 21.965], [2.573, 6.174, 20.059], [4.868, 8.957, 15.107], [1.201, 2.939, 12.861], [5.725, 10.461, 17.101], [0.459, 0.689, 19.101], [5.55, 6.491, 16.608], [6.86, 7.314, 15.065], [2.563, 6.21, 14.516], [5.085, 3.931, 13.195], [2.556, 1.353, 13.807], [2.572, 3.018, 15.521], [3.301, 1.114, 18.473], [9.689, 7.251, 16.711], [8.618, 4.7, 10.911], [9.887, 2.29, 13.587], [4.368, 1.516, 20.061], [5.626, 7.857, 12.674], [10.36, 4.165, 15.301], [9.756, 0.932, 16.563]]}, "structure_after_r2SCAN": {"cell_angstrom": [10.5, 10.5, 29.0], "elements": "Si O O Si Si O O O O Si O O O Si O Si O Si O O O O Si O Si Si Si Si O O Si O O O Si Si Si Si O O O O Si O O O Si O O O O O O O O Si O O O O O O O O O Si O Si O Si O Si O O O Hf O O Hf O Hf Hf Hf O O Hf Hf O Hf O O O Hf O Hf O O O O O Hf Hf O O Hf O Hf O O O O O O Hf Hf O O Hf O O O O O Hf O Hf O O O Hf O Hf O O O Hf Hf O O Hf O O O O O O O O Mg O Mg Sm Sm O O O Sm Mg Mg O O Sm", "tags": "011110101110101011011100011100110011010010000101001111111101111000100001212211212121211222211211112122212211112111122122121122222212211212112121111111111111111111", "positions_angstrom": [[6.169, 8.598, 8.599], [9.677, 0.096, 12.368], [9.616, 3.109, 9.879], [8.901, 10.04, 11.024], [7.598, 5.782, 14.309], [3.147, 6.063, 6.84], [1.753, 4.815, 10.902], [7.966, 6.501, 6.096], [3.292, 4.764, 13.012], [6.545, 8.165, 11.299], [3.48, 3.742, 17.695], [3.481, 0.656, 8.259], [9.186, 6.113, 14.256], [1.668, 5.991, 7.53], [5.512, 8.239, 10.055], [1.436, 3.488, 6.23], [0.762, 8.556, 13.306], [10.341, 9.809, 13.676], [7.749, 8.847, 8.79], [1.89, 6.306, 16.145], [5.166, 1.172, 10.252], [1.986, 7.478, 11.316], [9.06, 3.06, 6.576], [9.16, 4.525, 7.221], [2.323, 1.757, 8.447], [10.158, 4.837, 14.013], [1.884, 4.275, 12.408], [1.245, 6.309, 10.475], [2.502, 4.258, 5.217], [5.231, 5.897, 5.44], [8.756, 7.748, 9.598], [9.388, 3.898, 12.929], [0.892, 1.212, 8.968], [1.892, 6.64, 9.009], [4.832, 7.638, 13.974], [1.042, 7.518, 16.87], [6.396, 6.218, 6.583], [2.189, 8.537, 12.487], [6.425, 4.864, 7.521], [9.197, 1.808, 7.61], [7.048, 5.317, 12.886], [5.918, 7.503, 7.439], [6.14, 3.351, 6.944], [2.119, 2.193, 6.894], [5.834, 2.175, 8.013], [3.143, 2.723, 9.589], [3.899, 4.96, 5.867], [0.63, 0.581, 14.327], [10.445, 3.09, 5.636], [4.702, 3.563, 6.194], [2.698, 10.007, 12.273], [1.019, 5.413, 13.341], [10.138, 6.241, 10.652], [9.213, 9.341, 14.699], [4.747, 6.173, 14.697], [4.428, 2.57, 10.686], [5.529, 3.741, 10.937], [8.917, 0.684, 9.935], [7.493, 2.953, 6.061], [3.241, 7.776, 13.536], [7.672, 7.061, 10.711], [9.718, 8.775, 10.41], [1.254, 7.513, 18.487], [9.209, 6.753, 8.427], [0.376, 6.528, 6.609], [5.028, 0.92, 8.678], [7.434, 9.518, 11.536], [9.854, 1.72, 9.092], [5.696, 10.062, 8.178], [9.309, 6.097, 6.979], [1.32, 4.409, 7.59], [4.672, 9.651, 16.414], [7.703, 9.916, 21.869], [3.682, 0.318, 15.841], [2.449, 2.181, 23.634], [5.953, 3.552, 22.159], [8.644, 8.685, 19.775], [1.286, 9.136, 16.633], [4.205, 6.136, 23.262], [6.664, 0.807, 19.597], [2.453, 3.551, 22.161], [4.294, 2.158, 16.734], [9.452, 8.802, 22.162], [8.674, 9.731, 17.264], [5.956, 4.99, 23.685], [7.519, 2.54, 19.318], [0.807, 6.103, 19.788], [7.701, 7.39, 21.677], [0.705, 6.137, 23.262], [0.7, 7.389, 21.677], [9.453, 7.432, 23.635], [5.911, 8.651, 19.945], [2.234, 9.902, 18.406], [5.954, 10.241, 23.684], [1.656, 4.071, 16.652], [2.775, 8.92, 20.026], [9.318, 5.897, 19.785], [7.222, 4.662, 15.459], [2.45, 7.431, 23.637], [0.984, 2.344, 17.332], [2.452, 8.801, 22.163], [7.704, 6.137, 23.261], [4.198, 7.389, 21.678], [8.723, 1.811, 14.888], [0.703, 0.888, 23.259], [0.703, 9.915, 21.871], [7.234, 9.653, 18.662], [5.6, 2.338, 15.057], [3.956, 8.764, 17.601], [8.495, 2.094, 17.608], [0.699, 2.139, 21.675], [5.806, 6.003, 19.94], [9.42, 3.083, 20.005], [7.357, 2.706, 15.962], [7.655, 6.878, 19.695], [9.453, 10.24, 23.685], [4.196, 2.139, 21.676], [8.491, 8.132, 16.115], [0.704, 4.666, 21.872], [2.454, 10.24, 23.686], [2.543, 3.296, 20.107], [5.95, 2.182, 23.63], [4.473, 6.127, 17.922], [4.219, 4.608, 19.35], [2.456, 4.989, 23.686], [4.203, 0.888, 23.26], [9.45, 2.182, 23.631], [4.203, 4.666, 21.872], [5.95, 7.432, 23.633], [9.453, 3.553, 22.159], [7.154, 7.536, 17.707], [7.704, 0.889, 23.258], [4.202, 9.915, 21.872], [3.977, 2.282, 12.223], [6.069, 2.819, 17.624], [5.952, 8.803, 22.161], [0.786, 2.536, 19.385], [7.698, 2.141, 21.674], [5.747, 3.317, 20.061], [4.267, 7.515, 19.413], [9.454, 4.991, 23.685], [0.884, 4.575, 18.52], [7.704, 4.668, 21.869], [2.885, 6.0, 19.995], [5.065, 8.742, 15.127], [1.346, 2.807, 12.78], [6.005, 10.29, 17.038], [0.735, 0.526, 19.002], [5.743, 6.432, 16.492], [7.062, 7.145, 15.016], [2.703, 6.06, 14.37], [5.262, 3.913, 13.258], [2.807, 1.203, 13.729], [2.922, 2.993, 15.403], [3.596, 0.95, 18.427], [9.999, 7.1, 16.644], [8.529, 4.688, 10.949], [10.027, 2.073, 13.354], [4.723, 1.352, 19.962], [5.743, 7.826, 12.651], [10.571, 4.062, 15.35], [10.084, 0.766, 16.48]]}, "notes_on_the_results": {"known_limit": "Where our DFT code holds a lanthanide's 4f shell in the core, it uses pslibrary's PAW files with an added f projector. That projector was set by agreement with VASP, so a repeat in VASP isn't wholly independent. "}, "run_times": ["melt and quench of 2 cells with the learned potential PET-MAD, 64 runs (162 atoms): 2,073 to 5,385 s each on 4 vCPUs (AMD EPYC, Intel Xeon).", "r²SCAN relaxation in our DFT code, 128 runs (162 atoms): 126 to 837 s each on 16 vCPUs (AMD EPYC, Intel Xeon).", "HSE06 single point in our DFT code, 4 runs (162 atoms): 454 to 574 s each on 16 vCPUs (AMD EPYC)."]}